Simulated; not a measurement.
{"formula": "Ba2DyNpO6", "space_group": "C2/m", "property": "magnetic ground state among collinear orders", "method": {"name": "r²SCAN", "program": "Our DFT code, and our DFT code for spin–orbit coupling", "known_error": "On compounds of Ce, Yb and the actinides in our tests, it told rightly whether a magnet has a net moment or is an antiferromagnet in 29 of 41, and gave moments to 30 of 43 that have no magnetic order."}, "notes": ["The moments are spins alone, and a site's is that within a sphere whose radius is about 0.4 of its atom's shortest bond.", "A label such as O2 counts that element's sites, in the structure's order.", "The values with spin–orbit coupling rest on a further run, with no atom moved and the spins started along c. All the others leave it out. A small change in an actinide's spin doesn't show that the coupling matters little.", "Dy is calculated as trivalent, with its 4f electrons held in the core, so their moment and levels are left out. Its PAW file is pslibrary's, regenerated with an added f projector that was set by agreement with VASP.", "A partly filled 5f shell has several states in r²SCAN, and a calculation can end in one that is up to 0.1 eV per atom above the lowest, with another gap and another ranking of the magnetic orders. An order of the 5f electrons can distort a crystal far more here than it really does: in our tests it strained a cubic one by 3.5%.", "The moments on neptunium are the spins alone, without the orbital moment, which opposes the spin and is usually as large or larger. The real moments on neptunium, and their order, may be quite different, or they may vanish.", "r²SCAN puts the filled 5f levels of neptunium too high and the empty ones too low, so the real gap may be much wider than r²SCAN's, as it was by 1.5 to 2 eV in our tests of three dioxides.", "With spin–orbit coupling a gap in r²SCAN is usually too narrow, so it needn't be nearer the real one than the gap without."], "caution": "Some of these results are doubtful; see the notes after them.", "values": {"magnetic_order_without_4f_moments": "antiferromagnetic", "kind_of_order_is_decided_in_this_method": false, "net_moment_without_4f_moments_μB_per_formula_unit": 0.0, "site_moments_without_4f_moments_μB": {"Np": [1.82, -1.82], "O2": [0.03, -0.03], "O1": [0.04, -0.04]}, "with_spin_orbit": {"sizes_of_spin_moments_without_4f_moments_μB": {"Np": 1.7}}, "without_it_on_the_same_k_points": {"sizes_of_spin_moments_without_4f_moments_μB": {"Np": 1.81}}, "list_of_orders_from_another_structure_or_filling": [{"order": "the ground state's order (spins opposed in half of the Np–Np pairs at 6.12 Å and half at 6.14 Å)", "energy_meV_per_magnetic_atom": -102}, {"order": "parallel spins", "energy_meV_per_magnetic_atom": 0}, {"order": "spins opposed in all of the Np–Np pairs at 6.12 Å and half at 6.14 Å", "energy_meV_per_magnetic_atom": 0.5}, {"order": "spins opposed in none of the Np–Np pairs at 6.12 Å and all at 6.14 Å", "energy_meV_per_magnetic_atom": 1.2}]}, "structure": {"cell": {"a": 10.599, "b": 6.118, "c": 6.189, "beta": 125.45}, "sites": [["Ba", "4i", 0.2511, 0, 0.7579], ["Dy", "2a", 0, 0, 0], ["Np", "2d", 0, 0.5, 0.5], ["O", "4i", 0.2571, 0, 0.3261], ["O", "8j", 0.0393, 0.2565, 0.7837]], "relaxed_in": "r²SCAN", "starting_structure": "a calculated one from the Alexandria database"}, "ground_state": {"method": "r²SCAN", "program": "Our DFT code, and our DFT code for spin–orbit coupling", "energy_above_hull_meV_per_atom": 0}, "notes_on_the_results": {"notes": ["By their coarse meshes of k-points, the list's energies can be several meV off.", "The crystal's relaxation began in space group I4/m with 10 atoms in the primitive cell, and didn't keep that symmetry.", "The magnetic order is undecided, since the lowest states are too close to rank with confidence. One of them has a net moment of 2.0 μB per formula unit, and the values are for another. Spins are opposed in 2/3 of the Np–Np pairs at 6.12 Å and in half at 6.14 Å. The spins form alternating (1 −1 0) layers, 5.0 Å apart. With its spins parallel, the net moment is 2.00 μB per formula unit, which counts the spin outside the spheres too.", "This is the lowest state found from five collinear starts. The list's distances and energies, per Np, are from rougher runs with fewer k-points, on the structure to which parallel spins first relaxed. With the two compared states relaxed and with the full k-points, this state lies 0.5 meV per Np below parallel spins. The gap depends on the order: in r²SCAN and on the same k-points, another state, with a net moment of 2.0 μB per formula unit, has a gap that is 0.11 eV narrower. The list leaves out the state without moments, which lies at +426.", "Parallel spins gain 146 meV per Np by a distortion that changes the crystal's symmetry, to which an opposed order led, and the comparison allows for that. Much of that gain may come from another filling of the f orbitals, and not from the atoms' moves.", "The list is from before parallel spins gained 146 meV per Np, so its differences hold much of that gain, and aren't couplings of the spins.", "The earlier builds can't add it with PAW files that hold 4f electrons in the core. The runs started from the ground state's moments, but not from its filling of the f orbitals, and may have ended in another. The two runs' gaps are 1.02 eV with the coupling and 1.21 eV without it, and the gap that is given adds that change to the ground state's own. The run with the coupling was started afresh, and also from the state without it. The starts ended within 0.1 meV per atom of each other, and the first is given. The spins' common axis was held where it started, and another may be lower in energy."]}}